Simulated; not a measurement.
{"formula": "La3Co2Al3", "space_group": "C2/m", "property": "surface energy and work function", "of": {"face": "(0 0 1)", "termination": "half a plane of Al, with La at 0.28 Å beneath it as cut"}, "method": {"name": "r²SCAN on a slab", "program": "dft", "known_error": "In our r²SCAN tests, work functions were 0.2 eV too low on average and up to 0.7 (37 faces of 16 crystals), and five elements' mean surface energies within 21% of measurement; compounds' are untested."}, "notes": ["The slab has no spin, so any moment that Co would take up at the face is left out.", "The surface stress is rough: in our test on one face of a metal, it went from 0.8 to 1.9 N/m with the mesh and the thickness.", "The cut leaves half of one plane on each side, and a face that ends in a whole plane can have very different values.", "The cut breaks 22.0 La–Al (3.35 to 3.47 Å), 11.0 La–La (3.51 to 3.67 Å), 5.5 La–Co (2.63 Å) and 2.7 Al–Al (3.23 Å) bonds per nm², for the two new faces together.", "The slab is bare and stoichiometric. A learned potential (PET-OMat) chose its cut and starting positions, from which r²SCAN relaxed it. A reconstruction may have been missed, and no other thickness was tried.", "The remaining notes are on the crystal's structure and ground state.", "r²SCAN puts the magnetic metals Cr, Fe and Co too low in energy beside many of their compounds, so one that has been made can seem unstable, most of all where that element is among its competing phases."], "structure": {"cell": {"a": 16.234, "b": 4.485, "c": 4.967, "beta": 99.83}, "sites": [["La", "2a", 0, 0, 0], ["La", "4i", 0.1651, 0, 0.5571], ["Co", "4i", 0.2081, 0, 0.0708], ["Al", "2d", 0, 0.5, 0.5], ["Al", "4i", 0.3526, 0, 0.9735]], "relaxed_in": "r²SCAN", "starting_structure": "a calculated one from the Open Quantum Materials Database", "slab": {"atoms": 48, "thickness_A": 14.7, "surface_cell": {"a": 8.42, "b": 8.97, "gamma": 105.4}}}, "values": {"surface_energy_J_per_m2": 0.96, "work_function_eV": 3.09, "tensile_surface_stress_averaged_over_directions_N_per_m": 1.3, "outer_atoms_move_out_from_slab_middle_A": {"Al": -0.1}}, "ground_state": {"method": "r²SCAN", "program": "dft", "energy_above_hull_meV_per_atom": 60, "magnetic_order": "none"}, "notes_on_the_results": {"notes": ["Another cut of this face gives 1.0 J/m², as the mean of its two sides."]}, "run_times": {"this_property": ["The learned potential PET-OMat, first guess at the structure, which DFT may not use (8 atoms): 6 s on 4 vCPUs (AMD EPYC).", "The learned potential PET-OMat, screening and relaxations of candidate slabs, 3 runs (at most 112 atoms): from 38 s (1 face) to 4.7 min (16 faces) on 16 vCPUs, summing to 6.0 min.", "r²SCAN relaxation in a fixed cell (16 atoms, 72 k-points, cell with vacuum, 5 steps): 1.9 min on 4 vCPUs (Intel Xeon 6975P-C).", "r²SCAN relaxation in a fixed cell, 4 runs (cell with vacuum): from 89 s (24 atoms, 36 k-points, 7 steps) to 5.4 min (48 atoms, 25 k-points, 6 steps) on 16 vCPUs (Intel Xeon), summing to 13 min.", "r²SCAN single point, 2 runs: 2.7 min (16 atoms, 143 k-points, cell with vacuum) and 3.1 min (8 atoms, 1,287 k-points) on 4 vCPUs (Intel Xeon).", "r²SCAN single point, 7 runs: from 45 s (8 atoms, 1,274 k-points) to 4.0 min (48 atoms, 49 k-points, cell with vacuum) on 16 vCPUs (Intel Xeon), summing to 13 min.", "r²SCAN single point (16 atoms, 686 k-points): 5 s on one H100 GPU.", "Together these used 9.3 vCPU-hours and 5 s of an H100.", "These runs were for 5 cuts of its faces together."]}}